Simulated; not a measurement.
{"formula": "TlAgNpCl6", "space_group": "P-31c", "property": "magnetic ordering temperature, exchange couplings and magnons", "method": {"name": "r²SCAN+U (U = 1 eV on Np) fit to collinear orders' energies, with a classical Monte Carlo", "program": "The DFT code and UppASD 6.0.2", "known_error": "Our tests had too few crystals with such spins to give its error."}, "notes": ["These values belong to the calculated collinear order, which may well not be the real one, and another order would have others.", "The couplings are from the energies of collinear orders, with the relaxed crystal held. 9 runs were made, in cells of up to 36 atoms. The k-meshes have 8 to 32 points.", "The Curie–Weiss temperature is much rougher than an ordering temperature, and can have the wrong sign where couplings compete.", "With the same couplings, quantum spins S would have mean-field and Curie–Weiss temperatures (S + 1)/S times as large as these classical ones.", "With a U the couplings and magnons may still be too strong. Classical spins order too low, which can hide that in the temperature.", "The remaining notes are on the crystal's structure and ground state.", "The ground state's moments on neptunium are the spins alone, without the orbital moments that spin–orbit coupling brings. The real moments on neptunium, and their order, may be quite different, or they may vanish.", "r²SCAN+U can choose the wrong magnetic order, or give one to a crystal that really has none."], "caution": "Some of these results are doubtful; see the notes after them.", "structure": {"cell": {"a": 6.888, "c": 14.214}, "sites": [["Tl", "2b", 0, 0, 0], ["Ag", "2c", "1/3", "2/3", 0.25], ["Np", "2d", "2/3", "1/3", 0.25], ["Cl", "12i", 0.015, 0.3662, 0.6423]], "relaxed_in": "r²SCAN+U (U = 1 eV on Np)", "starting_structure": "a calculated one from the Alexandria database"}, "values": {"curie_temperature_K": null}, "ground_state": {"method": "r²SCAN+U", "program": "dft", "energy_above_hull_meV_per_atom": 10, "magnetic_order": "ferromagnetic", "kind_of_order_is_decided_in_this_method": false}, "notes_on_the_results": {"notes": ["The fit is too poor for any of the figures below to be given as a value. Such a misfit comes from couplings of more than two spins, from orbitals that are filled differently in different orders, or from longer couplings than could be fitted.", "They are fitted to E = −Σ J e·e over pairs of unit vectors, so a positive J favours parallel spins. There are 2 couplings, out to 8.1 Å, which take in those of longer bonds. The fit misses the energies by 0.01 meV per spin, where those energies span 0.07 meV per spin. The spins are Np 3.0 μB, by the orders' net moments. Spin–orbit coupling is left out, and the functional describes the f moments of Np badly, so what follows may be far from the truth.", "The chief couplings in meV, each with the first atom's number of such neighbours: Np–Np +0.01 (6 at 6.89 Å), 0.00 (6 at 8.14 Å).", "All of one atom's couplings add up to: Np +0.10 meV.", "In the model this order is stable against every small turn, so no spiral, canting or other order lies lower.", "In a classical Monte Carlo (UppASD) it orders at 0.29 K, against 0.38 K in mean field. The Curie–Weiss temperature is +0.38 K for these classical spins.", "Magnons, by UppASD's linear spin-wave theory without anisotropy: their band is 0.09 meV wide, and the stiffness D of ħω = Dq² is 0.54 meV Å², the geometric mean of three principal values that run from 0.35 to 0.67. That is an exchange stiffness A of 0.00 pJ/m.", "The remaining notes are on the crystal's structure and ground state.", "The magnetic order is undecided, since the lowest states are too close to rank with confidence."]}, "run_times": {"this_property": ["r²SCAN+U single point, 2 runs (18 atoms, 32 k-points, spin-polarised): 88 s to 1.9 min each on 4 vCPUs (Intel Xeon).", "r²SCAN+U single point, 7 runs (36 atoms, spin-polarised): from 31 s to 74 s (both of those: 8 k-points) on 16 vCPUs, summing to 5.8 min.", "UppASD, classical Heisenberg Monte Carlo temperature scan with the model's ground state and spin waves (2 spins and 12 couplings per cell, supercells of some thousands of spins): 19 s on 16 vCPUs (AMD EPYC).", "Together these used 1.9 vCPU-hours."]}}